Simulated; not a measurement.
{"formula": "TlRu(PO4)2", "space_group": "R-3", "property": "electric field gradients and quadrupole couplings", "method": {"name": "r²SCAN", "program": "dft", "known_error": "In our tests on 74 crystals, none a known magnet or with a U, 83 quadrupole couplings lay typically 10% from the measured ones, but small ones can be far off, and in four salts with nearly degenerate d orbitals Fe's Mössbauer splittings were mostly 1.6 to 3 times too large."}, "notes": ["The gradients are for atoms at rest. Vzz is the tensor's principal value of largest size. A coupling is the size of eQVzz/h, for the isotope's tabulated quadrupole moment Q (Stone, IAEA, INDC(NDS)-0833, 2021). A site's number counts its element's sites in the structure's order.", "Spin–orbit coupling is left out, which can move the gradients at and beside Tl. In our tests it moved some heavy elements' by next to nothing, and Bi's in Bi₂Se₃ by over half.", "We haven't compared a gradient at Tl with measurement, so the known error doesn't cover it.", "The gradients are those of the magnetic state, whose order, uneven filling of the orbitals or slight distortion can give a site a gradient or an asymmetry that the structure's symmetry forbids. Where it makes a site's atoms differ, the largest is given. An NQR line leaves out the hyperfine field of that order, which would split it.", "The remaining notes are on the crystal's structure and ground state.", "The magnetic orders were compared without spin–orbit coupling, which is strong on Ru, and can change which is lowest.", "r²SCAN can choose the wrong magnetic order, or give one to a crystal that really has none."], "caution": "The crystal's structure or ground state is in some doubt; see the notes after the results.", "structure": {"cell": {"a": 4.802, "c": 25.649}, "sites": [["Tl", "3a", 0, 0, 0], ["Ru", "3b", 0, 0, 0.5], ["P", "6c", 0, 0, 0.2327], ["O", "6c", 0, 0, 0.2907], ["O", "18f", 0.0154, 0.3824, 0.8773]], "relaxed_in": "r²SCAN", "starting_structure": "a calculated one, made by putting other elements into a structure from the Materials Project or the Crystallography Open Database and relaxing it with the learned potential PET-OMat"}, "values": {"sites": {"Tl": {"Vzz_1e21_V_per_m2": 8.65, "asymmetry": 0.01}, "Ru": {"Vzz_1e21_V_per_m2": -1.48, "asymmetry": 0.44, "isotope": "101Ru", "quadrupole_coupling_size_MHz": 16.5, "highest_NQR_line_MHz": 4.78}, "P": {"Vzz_1e21_V_per_m2": -4.88, "asymmetry": 0.01}, "O1": {"Vzz_1e21_V_per_m2": 6.76, "asymmetry": 0.01, "Vzz_axis": "along c (towards a neighbouring P)", "isotope": "17O", "quadrupole_coupling_size_MHz": 4.18, "highest_NQR_line_MHz": 1.26}, "O2": {"Vzz_1e21_V_per_m2": 11.1, "asymmetry": 0.33, "Vzz_axis": "at 19° to its shortest bond (to P)", "isotope": "17O", "quadrupole_coupling_size_MHz": 6.86, "highest_NQR_line_MHz": 2.02}}}, "ground_state": {"method": "r²SCAN", "program": "dft", "energy_above_hull_meV_per_atom": 26, "magnetic_order": "antiferromagnetic"}, "notes_on_the_results": {"notes": ["By Löwdin's projections, O1's p orbital along the axis of Vzz holds 1.56 electrons, and the two across it 1.72 each on average; O2's p orbital along the axis of Vzz holds 1.50 electrons, and the two across it 1.75 each on average. These counts move charge from anions to cations, so they compare only between sites with like neighbours, and to about 0.03 electron. In our tests such counts followed large changes of a gradient, but not always those of about 10%.", "The remaining notes are on the crystal's structure and ground state.", "A non-collinear magnetic order, of which none was calculated, is likely to be lower.", "Without a U, the gap in r²SCAN of a compound with moments on an open d shell can be several times too narrow."]}, "run_times": {"this_property": ["r²SCAN single point with electric field gradients (24 atoms, 128 k-points, spin-polarised): 45 s on 16 vCPUs (Intel Xeon).", "r²SCAN single point (24 atoms, 128 k-points, spin-polarised): 52 s on 16 vCPUs (Intel Xeon).", "Together these used 26 vCPU-minutes."]}}